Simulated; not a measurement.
{"material": "amorphous SiO₂/largely crystalline HfO₂ with an oxide layer of 75% Ra and 25% Ta", "family": "dipole layers between amorphous silica and largely crystalline hafnia", "design": {"dopant": "Ra", "codopant": "Ta", "share": 25}, "added_cations_1e14_per_cm2": {"Ra": 5.44, "Ta": 1.81}, "method": "Learned potentials made this structure. NEP89 quenched the two films, and PET-MAD relaxed them, and then, with every mass set to 25 u, melted the middle of the stack at 5000 K, held it at 3200 K for 4.5 ps, cooled it to 1400 K in 9 ps and then to 100 K, and relaxed it. r²SCAN at 500 eV (PAW, Γ point, dipole correction) then relaxed it for up to 12 steps, towards 0.12 eV/Å. Atoms tagged 0 stayed where the potentials put them, and those tagged 2 moved as one body. The undoped stacks' and crystalline oxides' values were calculated beforehand in the DFT code, with the same PAW files. A threshold shift is the vacuum step of a blank, which is the same stack with a layer of HfO₂, less this stack's.", "check_against_measurements": "This method missed its check: for six elements, differences between mean shifts were 0.32 V off, where 0.25 was allowed and predicting no change gives 0.44. That supports a large change's direction, and not its size. The other quantities are unchecked. No measured shift was compared for Ra.", "limits": "There is no silicon channel, gate metal or fixed charge, and the layer was put at the interface by hand. The potentials have no explicit long-range electrostatics. PET-MAD's energies favour large dipoles more than r²SCAN's do, so it probably exaggerates differences between layers. The slab's free faces can set its gap. The melt's height is fixed by an assumed volume for each oxide, which the added thickness mostly repeats.", "note": "This is one small glass. Its step scatters from glass to glass by 0.6 to 1.2 V, depending on the layer, so only the mean of many is a prediction. A state's shares are as the DFT code divides it among the atoms, and another division would give other shares.", "zero_of_the_shifts": "The blank only adds HfO₂ to HfO₂, which should shift nothing, yet its vacuum step lies 0.26 ± 0.05 V from that of the stack with no layer, for an unknown cause. So the zero of these shifts is unsure by about that much, and those from the blank were mostly more negative than the measured ones.", "threshold_shift_of_all_cells_V": {"mean": -0.951, "standard_error": 0.089, "cells": 128, "mean_from_the_stack_with_no_layer": -0.686}, "r2SCAN": {"vacuum_step_hafnia_less_silica_eV": -0.804, "slab_gap_eV": 3.743, "highest_filled_state_shares": {"O": 0.93, "Si": 0.0, "Hf": 0.03, "Ta": 0.0, "Ra": 0.04}, "lowest_empty_state_shares": {"O": 0.45, "Si": 0.0, "Hf": 0.55, "Ta": 0.0, "Ra": 0.0}, "threshold_shift_V": -0.578, "largest_force_left_eV_per_angstrom": 0.838, "dopants": {"Ra": {"effective_coordination_number": 6.63, "oxygen_bond_angstrom": 2.854, "share_of_its_oxygens_on_Si": 0.23, "share_of_its_oxygens_on_Hf": 0.67}, "Ta": {"effective_coordination_number": 4.27, "oxygen_bond_angstrom": 1.89, "share_of_its_oxygens_on_Si": 0.11, "share_of_its_oxygens_on_Hf": 0.44}}, "Si_O_Si_bridges": 46, "oxygens_on_one_Si": 4, "O_O_bonds": 0}, "structure_from_the_learned_potentials": {"cell_angstrom": [10.5, 10.5, 30.0], "elements": "O O O O O O O O Si O Si O O O Si O Si O O Si O Si O O Si Si Si O O O Si O O O Si O Si O O O Si O O O O O O O O Si Si Si Si O Si O O O O Si O O Si O Si O Si O O O Si Si Hf O O Hf Hf O O O O Hf O O O O O Hf O Hf O O O O Hf O O Hf O Hf O Hf O O O O O O Hf O O O O Hf Hf Hf O Hf O O Hf O O O Hf O Hf O O O Hf Hf O O Hf O Hf O O O Hf O Hf O O Ta O Ra O Ra Ra O O O O O O Ra O Ta O Ra Ra", "tags": "0010101011011011001010000001111001010101011010001010001011110011101010112121222212122121111211212112121222112222121121221121221221221121111212111111111111111111111", "positions_angstrom": [[5.346, 7.885, 5.493], [6.791, 5.822, 5.894], [8.613, 5.486, 12.392], [0.037, 2.566, 6.709], [5.205, 7.225, 12.126], [3.437, 4.273, 8.128], [9.371, 7.041, 14.179], [1.665, 0.792, 5.741], [6.269, 8.328, 11.566], [7.393, 0.997, 10.286], [1.586, 2.216, 6.503], [7.551, 4.537, 10.199], [1.443, 9.044, 10.883], [2.336, 8.826, 7.239], [8.558, 0.552, 9.277], [1.546, 3.034, 9.957], [7.77, 0.373, 6.342], [4.191, 5.452, 5.87], [9.687, 3.233, 11.472], [1.474, 7.513, 7.716], [4.598, 4.656, 11.419], [8.383, 5.905, 6.163], [7.542, 0.557, 7.937], [5.347, 9.317, 7.69], [9.937, 8.491, 5.953], [5.214, 8.133, 8.804], [2.143, 9.734, 5.878], [0.367, 1.2, 11.71], [7.592, 7.907, 12.413], [3.876, 8.35, 9.751], [9.752, 0.771, 12.87], [5.153, 6.782, 7.889], [8.458, 3.424, 8.028], [9.471, 3.631, 14.939], [2.932, 2.97, 8.943], [6.063, 9.924, 11.97], [5.375, 6.476, 6.292], [3.303, 2.625, 12.561], [8.534, 5.994, 7.788], [2.768, 6.768, 11.592], [9.028, 3.075, 6.53], [5.772, 2.136, 11.988], [9.828, 5.124, 9.835], [8.937, 9.77, 6.043], [9.956, 7.483, 11.403], [9.098, 7.178, 5.416], [3.725, 9.862, 5.437], [1.899, 6.135, 6.936], [9.333, 9.688, 9.899], [8.52, 4.809, 8.899], [4.06, 5.991, 12.255], [2.922, 4.879, 6.697], [5.168, 9.394, 6.061], [10.449, 7.977, 7.408], [10.304, 9.047, 11.071], [0.84, 8.941, 5.174], [6.395, 8.185, 9.941], [9.817, 1.604, 9.337], [9.909, 9.651, 12.554], [0.199, 2.319, 10.528], [6.382, 10.398, 5.628], [2.355, 1.893, 7.889], [2.472, 7.842, 10.407], [4.099, 2.526, 9.972], [6.8, 0.896, 11.746], [8.192, 1.866, 5.834], [4.456, 3.018, 11.489], [2.261, 3.598, 5.905], [1.646, 7.109, 9.248], [8.988, 4.465, 5.679], [8.984, 7.07, 12.638], [8.941, 4.595, 11.117], [3.977, 2.465, 24.401], [1.712, 0.452, 21.207], [2.688, 4.218, 24.771], [7.548, 9.399, 20.601], [1.312, 4.217, 23.301], [0.19, 9.467, 23.004], [7.969, 5.96, 22.81], [7.964, 9.462, 22.81], [3.201, 0.174, 14.46], [3.974, 9.465, 24.401], [5.735, 6.852, 18.265], [5.443, 5.966, 23.003], [5.128, 7.715, 24.822], [2.753, 3.602, 18.83], [2.716, 9.465, 22.818], [7.855, 7.425, 17.693], [3.055, 7.539, 17.787], [9.898, 5.391, 15.654], [9.171, 0.2, 20.15], [7.934, 7.714, 24.762], [0.173, 4.191, 17.184], [6.623, 8.15, 16.251], [1.311, 7.718, 23.303], [1.661, 4.076, 21.122], [2.683, 0.715, 24.772], [3.91, 10.442, 21.242], [1.195, 7.759, 21.219], [3.98, 5.965, 24.399], [0.816, 9.339, 18.918], [6.563, 4.216, 23.296], [3.99, 1.71, 20.339], [10.374, 7.718, 24.826], [5.13, 4.216, 24.823], [2.686, 7.718, 24.774], [9.414, 8.471, 17.006], [8.188, 5.812, 16.594], [9.222, 9.465, 24.394], [2.72, 5.969, 22.817], [0.192, 2.467, 23.005], [5.438, 9.467, 23.006], [9.583, 4.25, 20.374], [9.224, 2.466, 24.394], [9.65, 10.219, 17.917], [10.285, 2.235, 16.169], [5.126, 0.716, 24.825], [3.549, 3.663, 20.648], [7.932, 0.718, 24.759], [10.373, 0.716, 24.823], [2.462, 7.263, 19.648], [9.198, 8.169, 20.851], [7.935, 4.218, 24.771], [7.553, 9.314, 18.643], [6.556, 0.717, 23.293], [7.966, 2.474, 22.81], [0.28, 9.602, 20.748], [0.195, 5.968, 23.01], [10.377, 4.214, 24.825], [3.603, 9.017, 20.033], [1.309, 0.717, 23.301], [9.224, 5.964, 24.396], [8.581, 1.273, 16.996], [3.837, 5.88, 20.096], [6.558, 7.717, 23.292], [6.336, 7.81, 21.173], [5.92, 6.153, 20.164], [6.207, 0.356, 21.132], [1.138, 6.234, 15.472], [2.718, 2.463, 22.819], [9.76, 6.22, 20.699], [5.44, 2.467, 23.005], [0.697, 3.827, 19.17], [5.783, 4.256, 20.876], [4.708, 2.48, 15.252], [4.763, 8.189, 17.036], [4.768, 10.022, 17.143], [7.762, 2.522, 19.771], [0.732, 6.077, 19.314], [6.601, 0.431, 15.45], [6.442, 6.099, 14.533], [0.168, 2.016, 18.549], [10.156, 1.096, 14.35], [1.845, 2.565, 15.555], [3.94, 5.525, 13.755], [7.974, 6.263, 19.535], [0.54, 0.269, 16.609], [3.046, 5.042, 16.281], [4.21, 7.66, 15.404], [3.195, 1.963, 14.376], [8.094, 1.027, 12.748], [2.678, 0.851, 18.001], [1.198, 8.761, 14.867]]}, "structure_after_r2SCAN": {"cell_angstrom": [10.5, 10.5, 30.0], "elements": "O O O O O O O O Si O Si O O O Si O Si O O Si O Si O O Si Si Si O O O Si O O O Si O Si O O O Si O O O O O O O O Si Si Si Si O Si O O O O Si O O Si O Si O Si O O O Si Si Hf O O Hf Hf O O O O Hf O O O O O Hf O Hf O O O O Hf O O Hf O Hf O Hf O O O O O O Hf O O O O Hf Hf Hf O Hf O O Hf O O O Hf O Hf O O O Hf Hf O O Hf O Hf O O O Hf O Hf O O Ta O Ra O Ra Ra O O O O O O Ra O Ta O Ra Ra", "tags": "0010101011011011001010000001111001010101011010001010001011110011101010112121222212122121111211212112121222112222121121221121221221221121111212111111111111111111111", "positions_angstrom": [[5.346, 7.885, 5.493], [6.791, 5.822, 5.894], [8.746, 5.608, 12.387], [0.037, 2.566, 6.709], [5.253, 7.418, 12.203], [3.437, 4.273, 8.128], [9.412, 7.315, 14.11], [1.665, 0.792, 5.741], [6.316, 8.446, 11.543], [7.412, 1.07, 10.258], [1.586, 2.216, 6.503], [7.594, 4.594, 10.228], [1.502, 9.114, 10.809], [2.336, 8.826, 7.239], [8.575, 0.602, 9.277], [1.549, 3.071, 9.926], [7.77, 0.373, 6.342], [4.191, 5.452, 5.87], [9.727, 3.313, 11.474], [1.474, 7.513, 7.716], [4.823, 4.904, 11.329], [8.383, 5.905, 6.163], [7.542, 0.557, 7.937], [5.347, 9.317, 7.69], [9.937, 8.491, 5.953], [5.214, 8.133, 8.804], [2.143, 9.734, 5.878], [0.378, 1.246, 11.674], [7.672, 8.016, 12.304], [3.877, 8.364, 9.709], [9.76, 0.806, 12.844], [5.153, 6.782, 7.889], [8.458, 3.424, 8.028], [10.135, 4.55, 15.458], [2.932, 2.97, 8.943], [6.068, 10.034, 11.886], [5.375, 6.476, 6.292], [3.521, 3.182, 12.653], [8.534, 5.994, 7.788], [2.844, 6.81, 11.588], [9.028, 3.075, 6.53], [5.864, 2.307, 11.925], [9.862, 5.14, 9.779], [8.937, 9.77, 6.043], [10.024, 7.558, 11.306], [9.098, 7.178, 5.416], [3.725, 9.862, 5.437], [1.899, 6.135, 6.936], [9.375, 9.751, 9.857], [8.52, 4.809, 8.899], [4.196, 6.137, 12.264], [2.922, 4.879, 6.697], [5.168, 9.394, 6.061], [10.449, 7.977, 7.408], [10.372, 9.129, 11.032], [0.84, 8.941, 5.174], [6.402, 8.211, 9.918], [9.821, 1.674, 9.322], [9.96, 9.705, 12.508], [0.206, 2.377, 10.521], [6.382, 10.398, 5.628], [2.355, 1.893, 7.889], [2.494, 7.86, 10.406], [4.108, 2.65, 10.007], [6.808, 0.995, 11.724], [8.192, 1.866, 5.834], [4.59, 3.272, 11.453], [2.261, 3.598, 5.905], [1.666, 7.113, 9.244], [8.988, 4.465, 5.679], [9.07, 7.219, 12.569], [9.008, 4.691, 11.118], [5.2, 4.084, 24.654], [2.808, 2.048, 21.457], [3.911, 5.837, 25.024], [8.649, 10.897, 20.832], [2.534, 5.835, 23.554], [1.412, 11.086, 23.257], [9.192, 7.579, 23.063], [9.187, 11.08, 23.062], [3.786, 1.653, 14.934], [5.197, 11.084, 24.654], [6.53, 8.452, 18.413], [6.665, 7.584, 23.256], [6.351, 9.334, 25.075], [3.702, 5.223, 18.991], [3.938, 11.084, 23.071], [8.608, 8.8, 17.709], [3.847, 9.128, 17.812], [10.384, 6.508, 15.801], [10.224, 1.638, 20.295], [9.156, 9.332, 25.015], [0.936, 5.732, 17.549], [7.464, 9.484, 16.247], [2.534, 9.336, 23.555], [2.722, 5.604, 21.382], [3.906, 2.334, 25.025], [4.993, 12.009, 21.385], [2.546, 9.57, 21.503], [5.202, 7.584, 24.652], [1.813, 10.697, 19.199], [7.786, 5.835, 23.549], [5.075, 3.262, 20.455], [11.597, 9.336, 25.079], [6.353, 5.834, 25.076], [3.908, 9.337, 25.027], [10.289, 9.753, 17.148], [8.786, 7.01, 16.877], [10.445, 11.084, 24.646], [3.942, 7.588, 23.07], [1.415, 4.086, 23.258], [6.661, 11.086, 23.259], [10.497, 5.711, 20.71], [10.447, 4.085, 24.647], [10.525, 11.439, 18.174], [11.224, 3.674, 16.904], [6.348, 2.335, 25.078], [4.571, 5.205, 20.735], [9.155, 2.336, 25.011], [11.595, 2.335, 25.075], [3.164, 8.969, 19.698], [10.334, 9.679, 21.216], [9.158, 5.837, 25.024], [8.559, 10.598, 18.9], [7.778, 2.336, 23.546], [9.189, 4.093, 23.063], [1.367, 11.194, 21.049], [1.418, 7.587, 23.262], [11.6, 5.833, 25.077], [4.685, 10.724, 20.08], [2.532, 2.335, 23.553], [10.447, 7.583, 24.649], [9.501, 2.607, 17.55], [4.623, 7.663, 20.263], [7.781, 9.336, 23.545], [7.393, 9.369, 21.444], [6.606, 7.853, 20.35], [7.399, 1.929, 21.358], [1.447, 7.584, 15.464], [3.94, 4.082, 23.072], [10.321, 7.683, 20.936], [6.662, 4.086, 23.258], [1.654, 5.446, 19.542], [6.584, 5.923, 20.881], [5.529, 3.823, 15.323], [5.592, 9.494, 16.956], [5.615, 11.317, 16.965], [8.633, 4.015, 19.905], [1.521, 7.697, 19.711], [7.712, 1.858, 15.555], [6.741, 6.552, 14.787], [1.268, 3.61, 18.902], [10.117, 1.204, 14.312], [2.546, 3.99, 15.841], [4.087, 5.662, 13.783], [8.754, 7.761, 19.721], [1.349, 1.695, 16.89], [3.443, 6.546, 16.454], [5.053, 8.561, 15.458], [3.863, 3.391, 14.592], [8.113, 1.114, 12.705], [3.744, 2.256, 18.09], [1.798, 10.169, 15.034]]}, "run_times": ["melt and quench of 2 cells with the learned potential PET-MAD, 64 runs (163 atoms): 2,093 to 5,482 s each on 4 vCPUs (AMD EPYC, Intel Xeon).", "r²SCAN relaxation, 128 runs (163 atoms): 359 to 2,235 s each on 16 vCPUs (AMD EPYC, Intel Xeon).", "HSE06 single point, 4 runs (163 atoms): 521 to 1,198 s each on 16 vCPUs (AMD EPYC, Intel Xeon)."]}